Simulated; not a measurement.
{"formula": "BaMnSe2", "space_group": "P2_1/c", "property": "magnetocrystalline anisotropy and orbital moments", "method": {"name": "r²SCAN with spin–orbit coupling, in the projected form, by second variation, without the spins' canting", "program": "dft", "known_error": "On insulators with first-row d³ or high-spin d⁵ ions in our tests, it missed the measured anisotropy by up to 0.35 meV per magnetic atom. On eight of those in the DFT code, second variation missed by up to 0.13 meV, which was half of that crystal's measured value, and gave the wrong sign for one with a tiny anisotropy. r²SCAN has no unique form for spins that can tilt. On 60 random magnets with small cells, in the DFT code but with older PAW data and coarser k-meshes, the spin–orbit part in its multicollinear form, which we trust less, differed from the projected form's by a median of 21%, and had the other sign for 6."}, "notes": ["These values belong to the calculated collinear order, which may well not be the real one, and another order would have others.", "In the calculated order, spins are opposed in all of the Mn–Mn pairs at 3.98 Å and in none at 4.80 Å. The real crystal's pattern can be another.", "The anisotropy is for 0 K, and includes the dipolar energy. We haven't tested the orbital moments against measurements.", "The remaining notes are on the crystal's structure and ground state.", "Without a U, the gap in r²SCAN+rVV10 of a compound with moments on an open d shell can be several times too narrow.", "r²SCAN+rVV10 can choose the wrong magnetic order, or give one to a crystal that really has none."], "caution": "Some of these results are doubtful; see the notes after them.", "structure": {"cell": {"a": 7.527, "b": 8.22, "c": 7.559, "beta": 98.24}, "sites": [["Ba", "4e", 0.1866, 0.0783, 0.3025], ["Mn", "4e", 0.338, 0.674, 0.2777], ["Se", "4e", 0.125, 0.7287, 0.5037], ["Se", "4e", 0.4177, 0.1122, 0.7152]], "relaxed_in": "r²SCAN+rVV10", "starting_structure": "a calculated one from the Alexandria database"}, "values": {"anisotropy_constant_MJ_per_m3": 0.062, "anisotropy_energy_meV_per_magnetic_atom": 0.045, "easy_axis": "[1 0 0.94]", "hard_axis": "b", "direction_is_clear_of_the_known_error": false, "orbital_moments_μB": {"spins along [1 0 0.94]": {"Mn": 0.017}, "spins along [−0.93 0 1]": {"Mn": 0.015}}}, "ground_state": {"method": "r²SCAN+rVV10", "program": "dft", "energy_above_hull_meV_per_atom": 41, "magnetic_order": "antiferromagnetic"}, "notes_on_the_results": {"notes": ["Spin–orbit coupling is added to the collinear state by second variation. In r²SCAN the spin moments within atomic spheres are Mn ±4.19 μB. Without spin–orbit coupling, and on a rough k-mesh, the gap is about 2.1 eV.", "The easiest direction comes out as [1 0 0.94]. Spins along [−0.93 0 1] cost 0.045 meV per magnetic atom more, and along b, the hardest, 0.136. The barrier between the first two is K = 0.062 MJ/m³, to within about 0.003 from the k-points and their smearing. K is less than semilocal functionals usually miss by in an insulator, so which direction is easier isn't settled.", "In meV per magnetic atom, the energy along [−0.93 0 1] less that along [1 0 0.94] is made of +0.0300 from spin–orbit coupling in second variation and +0.0149 from the dipolar fields between the atoms (without a sample's shape). Half the change in each element's spin–orbit energy is Ba −0.0137, Mn +0.0271, Se +0.0160. That splits what two elements cause together equally between them, and would add up to the first part if second order were exact.", "Orbital moments are means over a site's atoms, projected on orthogonalised (Löwdin) atomic orbitals, in second variation, and positive where parallel to the atom's spin.", "The dipolar part is summed over the spin density of the run without spin–orbit coupling. It leaves out each atom's field on itself, taking an atom to be all the points that lie nearest to it. With touching spheres as the atoms, it would be +0.0170 meV per magnetic atom, in place of +0.0149.", "In its projected form, r²SCAN sees the spin density only along the direction that is being tested, so a tilt of the spins away from that direction has no exchange field. Symmetry lets the spins cant when they lie along some of these directions. The projected form leaves out the energy of that canting, which can exceed the whole anisotropy, and reverse its sign. Second variation in the multicollinear form, which includes canting but can also give an ion a false anisotropy, above all one of spin ½, would make the whole energy along [−0.93 0 1] less that along [1 0 0.94] +0.041 meV per magnetic atom, in place of +0.045.", "The finest k-mesh has 216 points, with a smearing of 0.05 eV. The directions are compared by their free energies at that smearing. The PAW data and the cutoff, of 528 eV, are the defaults of the DFT code."]}, "run_times": {"this_property": ["r²SCAN single point (16 atoms, 3×3×3 k-mesh, spin-polarised): 58 s on 8 vCPUs (Intel Xeon).", "NumPy and SciPy, dipolar sum over the spin density: 24 s on 8 vCPUs (Intel Xeon).", "r²SCAN single point with force-theorem magnetic anisotropy, continued from the converged state, 2 runs (16 atoms, 3×3×3 k-mesh, 6×6×6 k-mesh for the non-self-consistent bands, spin-polarised): 4.2 to 4.7 min each on 8 vCPUs (Intel Xeon).", "Together these used 82 vCPU-minutes."]}}